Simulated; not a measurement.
{"formula": "BaPdAs", "space_group": "P-6m2", "property": "optical response and colour of a metal", "method": {"name": "r²SCAN+rVV10", "program": "dft", "known_error": "In our tests on 21 metals, its reflectance near 633 nm missed the measured one by 4 percentage points in the median, but by 19 to 28 in copper, TiN and AuAl₂, and in an earlier test by 38 in VN."}, "notes": ["The spectrum is that of independent particles, without local fields or spin–orbit coupling. The free electrons' damping isn't calculated, but taken as 0.1 eV. The transitions between bands are smeared by 0.1 eV, and their lifetimes, which would smooth peaks and dips, are left out.", "The lowest plasmon is taken as the first energy at which ε₁ rises through zero with an ε₂ under 2, or under 5 if that zero is sharp. The strongest peak of energy loss can lie far higher."], "values": {"unscreened_plasma_energy_of_free_electrons_eV": 4.33, "least_unscreened_plasma_energy_over_polarisations_eV": 1.25, "polarisation_of_plasmon_and_onset": "across c", "lowest_plasmon_eV": 1.68, "interband_onset_eV": 0.44, "width_of_clear_window_above_plasmon_eV": 0.0, "reflectance_percent": {"450 nm": 40, "550 nm": 51, "633 nm": 46, "650 nm": 42}, "permittivity_at_633_nm": {"ε1": 4.4, "ε2": 14}, "dip_in_reflectance": {"wavelength_nm": 730, "reflectance_percent": 28}, "interband_ε2": {"0.5 eV": 1.2, "0.75 eV": 4.9, "1 eV": 29, "1.25 eV": 5.8, "1.5 eV": 2.3, "2 eV": 14, "3 eV": 4.2, "5 eV": 6.1}, "colour_CIELAB": {"L*": 76, "a*": -5, "b*": 12, "C*": 13}, "sunlight_absorbed_by_an_opaque_piece_percent": 50, "daylight_through_a_10_nm_film_percent": 40, "width_of_hyperbolic_range_eV": 0.51, "absorption_of_a_small_sphere_in_water_um2_per_um3": {"400 to 700 nm": 29, "700 to 1350 nm": 8.7}, "mean_interband_ε2_from_800_to_2500_nm": 9.3}, "structure": {"cell": {"a": 4.339, "c": 4.744}, "sites": [["Ba", "1a", 0, 0, 0], ["Pd", "1d", "1/3", "2/3", 0.5], ["As", "1f", "2/3", "1/3", 0.5]], "relaxed_in": "r²SCAN+rVV10", "starting_structure": "a calculated one from the Materials Project"}, "ground_state": {"method": "r²SCAN+rVV10", "program": "dft", "energy_above_hull_meV_per_atom": 0, "magnetic_order": "none"}, "notes_on_the_results": {"notes": ["A reflectance is a flat surface's at normal incidence, and the colour is that of its mirror reflection in daylight. They and ε are means over polarisations. The film is free-standing, and the sunlight is AM1.5G. The sphere is far smaller than the wavelength, and a value for a range is a mean over photon energy. The dip is the lowest clear local minimum from 390 to 750 nm, and its place is only rough.", "The crystal is so anisotropic that the film is calculated from the whole tensor of ε, and not from its mean. The film's value is the daylight that passes through flat grains which are much wider than the wavelength, averaged over all their orientations, for unpolarised light that falls face on. A single crystal 10 nm thick would pass 37 to 44%, depending on its orientation. A film whose grains are far smaller than its thickness would pass 41%, by Bruggeman's effective medium. We haven't tested either model of the grains against a measured film, and grains of a size between them can give a value outside both.", "The free electrons' plasma energy is 4.33 eV (5.2 across c and 1.3 along c). The plasmon is given for light polarised across c, where the crystal conducts best. With the transitions between bands, the lowest plasmon lies at 1.68 eV, where that polarisation's ε₁ rises through zero and ε₂, with the free electrons' part, is 3.6. With such a loss a zero counts only if its width is under a fifth of its energy, and this one's is 0.15 eV, which depends on the assumed damping. By axis, the lowest plasmons are: 1.68 eV across c and none under 8 eV (a zero at 0.37 eV is too damped) along c.", "Up to 8 eV, the mean ε₂ of the transitions between bands has local peaks of 29 at 1.0 eV, 14 at 2.0 eV and 8.7 at 3.9 eV. For light polarised across c, the ε₂ of the transitions between bands first reaches 1 at 0.44 eV. It is over 1 at the plasmon, so no clear window, in which it would stay under 1, opens there.", "At 633 nm, by axis, ε is 0.74 + 16i across c and 12 + 9.9i along c. Depending on the polarisation, it reflects 49% across c and 38% along c, a contrast of 11 points.", "Between 0.5 and 5 eV, a small sphere of it in water absorbs with its most prominent peak at 2.72 eV, where its cross-section for each volume is 54 μm² per μm³ and ε is −2.3 + 3.3i for the polarisation that absorbs most. The sphere's plasmon needs ε₁ near −3.5 and a small ε₂.", "From 1.11 eV to 1.62 eV the crystal is hyperbolic: ε₁ is negative for one polarisation and positive for another, and in both larger in size than ε₂. The loss matters least at 1.36 eV, where ε is −15 + 6.0i across c and 11 + 0.80i along c. Its lower end is set by the negative ε₁, where ε is −31 + 32i across c. Its upper end is set by the negative ε₁, where ε is −2.7 + 3.0i across c. The next widest such range is from 0.42 to 0.77 eV."]}, "run_times": {"this_property": ["r²SCAN+rVV10 single point with independent-particle optics (3 atoms, 900 k-points, 33 empty bands): 4.3 min on 4 vCPUs (Intel Xeon)."]}}